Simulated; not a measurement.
{"material": "amorphous Hf₆₇Ti₂₅Ta₈ oxide", "nominal_atomic_percent": {"Hf": 22.04, "O": 67.11, "Ta": 2.63, "Ti": 8.22}, "how_its_cells_were_made": "The learned potential PET-MAD-S 1.6 cooled 6 melts of about 99 atoms (starting temperature 3900 to 4400 K) at 86 to 96 K/ps, with its pressure corrected to DFT's, to 45% of their starting temperature, and then to 300 K in a few ps. VASP, in r²SCAN+rVV10 without spin, then relaxed each glass's atoms and volume at 0 K. Springs kept the hot anions from pairing. So fast a quench leaves more disorder than a real glass has, and the composition may really crystallise or unmix.", "cell": "Number 3 of 6. One cell's values scatter about the glass's.", "atoms_in_the_cell": {"Hf": 22, "O": 65, "Ta": 2, "Ti": 8}, "structure": {"method": "A learned potential's quench, last relaxed in r²SCAN+rVV10 by our DFT code.", "cubic_cell_side_angstrom": 10.646, "positions_angstrom": {"Hf": [[1.33, 5.37, 9.14], [9.31, 7.05, 10.61], [1.29, 9.51, 6.78], [2.07, 2.84, 2.53], [6.84, 5.1, 8.41], [2.17, 1.76, 9.34], [4.2, 6.97, 6.84], [9.2, 4.96, 3.09], [6.53, 10.08, 5.54], [9.83, 2.47, 0.85], [9.69, 6.12, 6.64], [1.21, 3.04, 6.3], [8.53, 9.78, 2.41], [4.21, 10.19, 8.01], [7.02, 8.34, 8.24], [0.59, 0.32, 3.71], [5.01, 2.82, 7.0], [9.84, 10.19, 10.06], [6.67, 5.35, 5.21], [6.81, 5.17, 1.18], [4.23, 6.38, 10.3], [1.0, 7.74, 4.12]], "O": [[1.35, 2.19, 4.41], [6.75, 1.76, 3.13], [2.32, 0.56, 7.61], [6.93, 9.55, 1.19], [8.6, 8.58, 9.39], [3.45, 0.12, 9.9], [0.64, 1.52, 2.03], [2.04, 10.09, 2.35], [4.35, 10.29, 1.64], [5.75, 9.64, 9.28], [0.19, 6.15, 3.25], [9.24, 0.79, 3.47], [3.49, 8.16, 0.03], [5.37, 3.64, 1.64], [3.03, 8.63, 7.39], [4.75, 4.74, 4.2], [7.66, 5.99, 10.03], [10.47, 9.85, 8.05], [5.22, 6.36, 1.39], [3.2, 3.07, 6.29], [4.1, 2.6, 8.85], [7.02, 4.82, 3.27], [8.62, 0.86, 8.68], [7.58, 6.69, 7.17], [8.52, 4.46, 7.29], [9.43, 3.45, 9.72], [5.41, 6.85, 5.16], [5.9, 1.54, 0.11], [0.39, 1.35, 10.06], [10.07, 2.15, 7.04], [5.36, 4.97, 6.96], [2.95, 6.12, 8.33], [5.43, 8.81, 6.83], [9.28, 3.38, 4.35], [3.82, 2.05, 3.26], [0.32, 7.76, 6.04], [1.47, 3.47, 8.48], [2.84, 6.72, 5.15], [7.38, 9.36, 3.97], [8.47, 6.35, 1.71], [9.58, 8.77, 0.97], [10.35, 9.09, 3.44], [2.73, 4.76, 2.82], [1.06, 9.41, 10.34], [2.64, 5.25, 0.14], [10.28, 6.38, 8.6], [0.55, 4.87, 6.26], [6.35, 3.15, 5.27], [4.43, 8.19, 3.4], [7.86, 1.01, 5.83], [8.64, 5.97, 4.86], [2.95, 2.49, 0.56], [2.14, 9.55, 4.74], [5.51, 4.6, 10.04], [2.33, 7.21, 2.57], [0.39, 4.02, 1.86], [0.04, 0.07, 5.7], [5.45, 6.93, 8.67], [5.31, 0.82, 6.99], [8.39, 3.67, 1.55], [8.0, 9.45, 6.88], [8.93, 0.66, 0.89], [6.8, 3.04, 8.29], [0.45, 6.21, 0.28], [4.85, 0.07, 4.59]], "Ta": [[5.37, 3.05, 3.43], [3.75, 9.85, 3.41]], "Ti": [[8.13, 2.03, 4.32], [8.72, 2.77, 8.26], [5.67, 10.4, 0.36], [2.59, 9.62, 0.52], [4.74, 2.88, 10.59], [9.28, 0.27, 7.01], [1.49, 5.74, 1.8], [3.89, 6.35, 3.71]]}}, "density": {"method": "The volume that VASP's r²SCAN+rVV10 gave after the learned potential's quench.", "known_error": "It was 4% from the measured density (root mean square) in 45 oxide glasses and dense films.", "g_per_cm3": 7.86}, "thermal_conductivity": {"method": "Calculated by the harmonic theory of Allen and Feldman, in r²SCAN+rVV10 without spin, by our plane-wave PAW DFT code. That relaxed the cell's atoms again at its volume, to 0.003 eV/Å, and found its force constants by perturbation theory, at 500 eV and Γ. They were interpolated to 4×4×4 wavevectors, with the long-ranged forces of the Born charges. A mode's diffusivity sums its couplings to the others by the heat flux, and we gave that sum's delta function a Gaussian's standard deviation of 1.2 meV, which is four spacings of the lower half of the modes. The modes have Bose–Einstein statistics, and the structure is frozen at every temperature. Anharmonicity, the long free paths of sound waves, any electrons' heat and a film's interfaces are left out.", "known_error": "It usually reads low, and it failed its check on films. For about 55 bulk oxide glasses at room temperature, it gave a median 0.8 of the measured value, and 0.65 to 1.1 for eight in ten. About a quarter of those were measured as diffusivities, which we multiplied by our own heat capacities. For 19 oxide and nitride films the median was 0.8 too, but that range was 0.5 to 1.6, and it predicted the changes between one laboratory's films no better than assuming none. In–Zn and In–Ga–Zn oxides read 0.45 to 0.75, and no oxide of Hf or Zr could be checked. Other temperatures are nearly unchecked, and the cold values can be much lower still, as Si₃N₄'s was at 100 K.", "at_300_k_w_per_m_k": 0.83, "along_x_y_and_z_at_300_k_w_per_m_k": [0.885, 0.761, 0.843], "by_temperature_w_per_m_k": {"100 K": 0.401, "150 K": 0.555, "200 K": 0.674, "250 K": 0.764, "300 K": 0.83, "400 K": 0.915, "500 K": 0.963, "600 K": 0.992}}, "dielectric_response": {"method": "Perturbation theory in r²SCAN+rVV10 by our DFT code, on a shifted 2×2×2 mesh, with the ions' part from the harmonic modes at Γ. One soft mode can dominate that part in a cell.", "known_error": "These weren't themselves checked against measurements. In 356 oxide cells both constants were a median 2% above those of a method in VASP, whose static constant erred by about 25% against measured oxides. That one was 1.6 to 1.8 times too high for five of nine films with much La or Zr, and only 0.4 to 0.6 of the four highest measured constants, those of Nb₂O₅, SrTa₂O₆, LaLuO₃ and a bismuth borate.", "electronic_dielectric_constant": 4.49, "static_dielectric_constant": 18.5, "mean_born_charges_e": {"Hf": 5.15, "O": -2.5, "Ta": 5.68, "Ti": 4.75}}, "run_times": ["r²SCAN+rVV10 relaxation, perturbation theory with a field and Allen–Feldman sums in our DFT code (97 atoms): 756 s on 16 vCPUs (AMD EPYC)."]}